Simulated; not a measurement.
{"reaction": "[Hf(OH)₆]²⁻ + C₆H₆O₃ ⇌ [Hf(C₆H₅O₃)(OH)₅]²⁻ + H₂O", "what": "Exchange of hydroxide, oxide or water for C₆H₆O₃, to give Hf(IV) with 1 × maltolate, at a net charge of −2", "ligand": {"name": "maltolate", "as_a_neutral_molecule": "C₆H₆O₃", "SMILES_without_its_movable_protons,_and_with_its_donors_numbered": "Cc1occc(=[O:1])c1[O-:2]"}, "about": "An equilibrium in water at 25 °C and infinite dilution, of the sort that decides what wet etches, cleans and polishes dissolve and keep in solution. A complex here has one central atom, and is given in its lowest form found, with whatever number of bound waters that has. Ions and ligands are crossed to fill series, so many of these species would really precipitate, polymerise or react further, or form too slowly to be seen, and none of that is considered.", "series": ["Exchange of hydroxide, oxide or water for C₆H₆O₃, to give M(IV) with 1 × maltolate, at a net charge of −2", "Exchange of hydroxide, oxide or water for L, with a charge of 0, to give Hf(IV) with 1 × L, at a net charge of −2", "Exchange of hydroxide, oxide or water for C₆H₆O₃, to give Hf(IV) with n × maltolate, at a net charge of −2", "Exchange of hydroxide, oxide or water for C₆H₆O₃, to give Hf(IV) with 1 × maltolate, at a net charge of q"], "method": {"solvent": "There are two models of the water, both inside a continuum. The fuller one gives each solute 12 explicit outer waters, beyond any that are bound to its centre. The other has no outer waters. The continuum has no hydrogen bonds, and hydrates small or highly charged ions too weakly, so without outer waters a reaction that neutralises charge is often too favourable by many powers of ten.", "structures": "The learned potential OrbMol-v2, with a cheap continuum and corrections from DFT, searched the number of bound waters, the donors, the protons' places, the shape and the conformation. The lowest forms were then relaxed in B3LYP-D4 by PySCF, in C-PCM water with SMD's radii, with def2-SVP on H to F, def2-TZVP on heavier atoms (less the main groups' f functions), and diffuse functions on N, chalcogens and halogens. They were ranked by their free energy in ωB97M-V, the main method, less 8 kJ/mol for each bound water, which is our estimate of its gain from outer waters. The lowest was given outer waters, as were any close second and any likely form with one or two more bound waters, which may last only among outer ones. The lowest of those was then taken, by that method and the potential's vibrations, or by DFT's own where those were in doubt. It's used in every method. The model with no outer waters uses the form from which that cluster was begun, which needn't be its own lowest. Except under its clusters, a species is described below as it is with no outer waters.", "outer_waters": "The learned potential searched about 250 arrangements of the outer waters on that form, and B3LYP-D4 relaxed the whole of the likeliest cluster in which the solute keeps its protons and ligands. Its vibrations are from one-sided differences of DFT's forces, less the potential's estimate of their anharmonic error. A solute X has the chemical potential of X(H₂O)₁₂, less that of (H₂O)₁₂ at a twelfth of the liquid's concentration. One minimum so stands for the liquid's many arrangements. Bound waters may come off as it relaxes, which leaves more than 12 outer ones, and those further ones are subtracted at water's own chemical potential. The solute's conformation isn't searched again among the waters, so it may keep an inner hydrogen bond that they would really open. A free ligand, or an ion with only water's ligands, usually has the mean of two or three independent searches. Any CCSD(T) value with outer waters is ωB97M-V's, plus what CCSD(T) changes in the reaction without them, in which each proton is for this counted as H₃O⁺ less H₂O. There is none if a species has another form among the waters.", "free_energies": "All methods share the terms for nuclear motion: a rigid rotor with B3LYP-D4's unscaled harmonic vibrations, from differences of its forces, with Grimme's free-rotor entropy for modes under about 100 cm⁻¹. Small imaginary wavenumbers, which waters' nearly free turns often give, count as real. The terms include the spin's multiplicity and the symmetry number, which for a complex and its clusters is that of its donors on the nearest ideal polyhedron, halved if it's chiral and its ligand isn't. A linear complex has the whole molecule's, if that is larger. Other forms, conformers and orbital degeneracy aren't counted. Solutes are at 1 mol/L, and water is the pure liquid.", "stand_ins": "So it searched again, with a closed-shell element standing in for the centre, for the forms and outer waters of [Hf(OH)₆]²⁻, and for the forms and outer waters of [Hf(C₆H₅O₃)(OH)₅]²⁻. DFT relaxed both results with the real element, and the second was taken if it was clearly lower or a new form.", "energies": "Final energies are single points by PySCF, in the def2-TZVPD basis with density fitting, in SMD's continuum of water at 25 °C, with SMD18's radii for Br and I and at least 2 Å for each metal. Elements past Kr have def2's scalar-relativistic core potentials, and there is no other relativity, no spin–orbit coupling and no counterpoise correction. The second continuum is C-PCM, with 1.2 times the van der Waals radii (1.32 Å for H, and at least 2.4 Å for metals) and no surface tensions. The values in a vacuum are on the same structures. There most ions with two or more negative charges don't bind their last electrons, which only the basis holds in.", "water": "With outer waters, a water molecule's chemical potential is the step from (H₂O)₁₂ to (H₂O)₁₃, by the means of about 16 searches of each. Without them, it's that of one molecule in the continuum, at 55.34 mol/L.", "properties": "Charges, spins and Wiberg's bond orders are of ωB97M-V's orbitals in SMD, in intrinsic atomic orbitals that are built on the free atoms' Hartree–Fock orbitals. The frontier levels are that calculation's too, where the lowest empty one is often a diffuse state, and the dipole is about the centre of mass.", "tests": "Of 464 species that were searched again with twice the starts, 13 came out over 14 kJ/mol lower with outer waters, which is 2.5 powers of ten in a constant, and 13 as much higher. The largest fall was 25 kJ/mol. Of 925 searches of outer waters on ions that had several, 1 ended over 25 kJ/mol above their middle one, or the lower of two. Such a stray is left out, but wouldn't be noticed in a complex with a ligand, which nearly always has only one. In 189 reactions with no outer waters, ωB97M-V/def2-QZVPPD was 2.9 kJ/mol from the main method on average (4.2% of their free energies' mean size). In 189 reactions with no outer waters, ωB97M-V by Psi4 was 0.9 kJ/mol from the main method on average (1.3% of their free energies' mean size).", "runs": "The runs below include those on rival forms, whose warnings needn't apply to the forms that are used."}, "doubts": ["Some of these results are doubtful; see the notes after them."], "results": [{"model": "with 12 outer waters", "equation": "[Hf(OH)₆]²⁻ + C₆H₆O₃ ⇌ [Hf(C₆H₅O₃)(OH)₅]²⁻ + H₂O", "known_error": "We found too few measured constants of this sort to check it. As a rough guide, this is the check of our binding constants. Against 553 binding constants that were measured, or follow from measured constants, ωB97M-V's values with 12 outer waters were 2.5 powers of ten off on average (50% of their mean size), with a mean error of +1.8.", "scatter": "Independent searches of one solute's outer waters scatter by about 6 kJ/mol, which here is a standard deviation of about 1.3 in the value.", "log₁₀ K of exchange": {"ωB97M-V": 4.8, "PBE0-D3(BJ)": 5.5, "r²SCAN-D4": 5.5}, "agreement": "The 3 methods agree in sign, and span 0.7, or 15% of ωB97M-V's value. They share the structures and the model of the water, whose errors aren't in that spread."}, {"model": "with no outer waters", "equation": "[Hf(OH)₆]²⁻ + C₆H₆O₃ ⇌ [Hf(C₆H₅O₃)(OH)₅]²⁻ + H₂O", "known_error": "We found too few measured constants of this sort to check it. As a rough guide, this is the check of our binding constants. Against 553 binding constants that were measured, or follow from measured constants, ωB97M-V's values with no outer waters were 9.3 powers of ten off on average (185% of their mean size), with a mean error of +9.3.", "log₁₀ K of exchange": {"ωB97M-V": 4.0, "PBE0-D3(BJ)": 4.3, "r²SCAN-D4": 4.7, "LC-ωPBE-D3(BJ)": 3.8}, "agreement": "The 4 methods agree in sign, and span 0.9, or 23% of ωB97M-V's value. They share the structures and the model of the water, whose errors aren't in that spread.", "in_another_continuum": {"ωB97M-V in C-PCM": 4.5}}], "free_energy's_parts_kJ_per_mol": {"ωB97M-V energy in a vacuum": -88.9, "ωB97M-V SMD solvation": 47.7, "B3LYP-D4 nuclear motion, with spin and symmetry": 18.3, "total with no outer waters": -22.9, "ωB97M-V change to the model with outer waters": -4.6, "total with 12 outer waters": -27.5}, "species": [{"species": "[Hf(OH)₆]²⁻", "spin": "singlet", "coordination_number": 6, "shape": "octahedral", "bonds_to_the_centre": [{"donor": "OH", "B3LYP-D4_lengths_Å": [2.108, 2.112, 2.114, 2.118, 2.126, 2.126], "ωB97M-V_bond_orders": [0.65, 0.64, 0.63, 0.62, 0.61, 0.61]}], "ωB97M-V_charges_e": {"Hf": 1.63, "OH, on average": -0.6}, "most_positive_proton": {"on": "O", "ωB97M-V_charge_e": 0.374, "B3LYP-D4_bond_length_Å": 0.967}, "ωB97M-V_levels_eV": {"highest filled": -9.742, "lowest empty": 0.902}, "ωB97M-V_dipole_D": 4.45, "ωB97M-V_SMD_solvation_energy_kJ_per_mol": -929.7, "B3LYP-D4_zero_point_energy_kJ_per_mol": 187.4, "B3LYP-D4_symmetric_stretch_of_the_bonds_to_the_centre_cm⁻¹": 537, "symmetry_number": 24, "searched": {"relaxations by the learned potential": 528, "constitutions ranked by DFT": 17, "forms that DFT began to relax": 11}, "its_clusters_with_outer_waters": [{"hydrogen_bonds_given_to_the_outer_waters": 6, "hydrogen_bonds_taken_from_them": 11, "ωB97M-V_charge_on_them_e": -0.8, "B3LYP-D4_bonds_to_the_centre_Å": {"OH": [2.093, 2.116, 2.118, 2.132, 2.136, 2.139]}, "ωB97M-V_chemical_potential_less_that_with_no_outer_waters_kJ_per_mol": -43.4}, {"hydrogen_bonds_given_to_the_outer_waters": 4, "hydrogen_bonds_taken_from_them": 11, "ωB97M-V_charge_on_them_e": -0.84, "B3LYP-D4_bonds_to_the_centre_Å": {"OH": [2.063, 2.105, 2.118, 2.138, 2.14, 2.162]}, "ωB97M-V_chemical_potential_less_that_with_no_outer_waters_kJ_per_mol": -56.5}, {"hydrogen_bonds_given_to_the_outer_waters": 4, "hydrogen_bonds_taken_from_them": 11, "ωB97M-V_charge_on_them_e": -0.83, "B3LYP-D4_bonds_to_the_centre_Å": {"OH": [2.102, 2.112, 2.114, 2.127, 2.134, 2.139]}, "ωB97M-V_chemical_potential_less_that_with_no_outer_waters_kJ_per_mol": -53.1}]}, {"species": "C₆H₆O₃", "spin": "singlet", "the_ligands'_movable_protons_are_on": {"phenolic O": 1}, "most_positive_proton": {"on": "O", "ωB97M-V_charge_e": 0.414, "B3LYP-D4_bond_length_Å": 0.978}, "ωB97M-V_most_negative_donor's_charge_e": -0.65, "ωB97M-V_levels_eV": {"highest filled": -8.84, "lowest empty": 0.68}, "ωB97M-V_dipole_D": 6.13, "ωB97M-V_SMD_solvation_energy_kJ_per_mol": -30.5, "B3LYP-D4_zero_point_energy_kJ_per_mol": 293.5, "symmetry_number": 1, "searched": {"relaxations by the learned potential": 132, "constitutions ranked by DFT": 2, "forms that DFT began to relax": 2}, "its_clusters_with_outer_waters": [{"hydrogen_bonds_given_to_the_outer_waters": 1, "hydrogen_bonds_taken_from_them": 3, "ωB97M-V_charge_on_them_e": -0.08, "ωB97M-V_chemical_potential_less_that_with_no_outer_waters_kJ_per_mol": 12.6}, {"hydrogen_bonds_given_to_the_outer_waters": 1, "hydrogen_bonds_taken_from_them": 4, "ωB97M-V_charge_on_them_e": -0.12, "ωB97M-V_chemical_potential_less_that_with_no_outer_waters_kJ_per_mol": 14.4}, {"hydrogen_bonds_given_to_the_outer_waters": 1, "hydrogen_bonds_taken_from_them": 3, "ωB97M-V_charge_on_them_e": -0.07, "ωB97M-V_chemical_potential_less_that_with_no_outer_waters_kJ_per_mol": 21.1}]}, {"species": "[Hf(C₆H₅O₃)(OH)₅]²⁻", "spin": "singlet", "coordination_number": 6, "shape": "octahedral", "opposite_each_other": ["OH and OH", "OH and OH", "OH and phenolic O of C₆H₅O₃"], "bonds_to_the_centre": [{"donor": "phenolic O of C₆H₅O₃", "B3LYP-D4_lengths_Å": [2.167], "ωB97M-V_bond_orders": [0.48]}, {"donor": "OH", "B3LYP-D4_lengths_Å": [2.082, 2.104, 2.104, 2.106, 2.124], "ωB97M-V_bond_orders": [0.69, 0.65, 0.64, 0.64, 0.62]}], "ωB97M-V_charges_e": {"Hf": 1.62, "C₆H₅O₃": -0.64, "OH, on average": -0.6}, "most_positive_proton": {"on": "O", "ωB97M-V_charge_e": 0.378, "B3LYP-D4_bond_length_Å": 0.967}, "ωB97M-V_levels_eV": {"highest filled": -8.078, "lowest empty": 0.902}, "ωB97M-V_dipole_D": 16.65, "ωB97M-V_SMD_solvation_energy_kJ_per_mol": -881.6, "B3LYP-D4_zero_point_energy_kJ_per_mol": 423.7, "symmetry_number": 4, "searched": {"relaxations by the learned potential": 352, "constitutions ranked by DFT": 35, "forms that DFT began to relax": 16}, "B3LYP-D4_harmonic_wavenumbers_cm⁻¹": "6i 18 44 72 84 89 103 123 136 147 159 175 178 187 190 213 222 238 248 262 319 354 375 408 417 425 438 475 500 502 509 513 522 536 543 550 556 580 724 766 773 844 864 928 961 1034 1057 1097 1214 1253 1303 1366 1408 1414 1426 1477 1551 1616 1643 3026 3096 3170 3213 3241 3615 3829 3835 3836 3841", "B3LYP-D4_atoms_Å": "Hf 0.000 0.000 0.000; C -2.280 1.011 -3.575; C -0.989 1.751 -3.600; O -1.020 2.840 -4.420; C 0.050 3.623 -4.572; C 1.218 3.382 -3.924; C 1.344 2.256 -3.034; O 2.406 2.003 -2.404; C 0.153 1.406 -2.904; O 0.203 0.338 -2.131; H -2.471 0.523 -4.547; H -2.265 0.243 -2.793; H -3.115 1.703 -3.381; H -0.133 4.451 -5.258; H 2.067 4.051 -4.074; O -0.907 1.897 0.125; O 0.668 -1.935 -0.486; O -2.004 -0.698 -0.090; O 1.890 0.898 0.222; O 0.095 -0.412 2.038; H -2.114 -1.648 -0.227; H -1.840 1.977 -0.113; H 2.188 1.273 -0.628; H 0.901 -0.193 2.525; H 0.718 -2.205 -1.412", "its_clusters_with_outer_waters": [{"hydrogen_bonds_given_to_the_outer_waters": 3, "hydrogen_bonds_taken_from_them": 10, "ωB97M-V_charge_on_them_e": -0.73, "B3LYP-D4_bonds_to_the_centre_Å": {"phenolic O of C₆H₅O₃": [2.157], "OH": [2.081, 2.093, 2.118, 2.124, 2.126]}, "ωB97M-V_chemical_potential_less_that_with_no_outer_waters_kJ_per_mol": -48.6}], "the_first_cluster's_B3LYP-D4_atoms_Å": "Hf 0.000 0.000 0.000; C -2.727 0.797 -3.414; C -1.633 1.804 -3.350; O -1.923 2.954 -4.017; C -1.040 3.956 -4.084; C 0.183 3.881 -3.503; C 0.579 2.700 -2.777; O 1.708 2.586 -2.231; C -0.418 1.628 -2.723; O -0.126 0.495 -2.096; H -2.736 0.296 -4.397; H -2.591 0.034 -2.638; H -3.704 1.284 -3.276; H -1.421 4.808 -4.648; H 0.873 4.722 -3.585; O -0.633 1.942 0.453; O 0.275 -1.936 -0.835; O -2.055 -0.450 0.290; O 1.970 0.770 -0.119; O 0.531 -0.734 1.873; H -2.427 -1.296 -0.030; H -1.569 2.147 0.292; H 2.006 1.383 -0.886; H 1.450 -0.736 2.206; H -0.035 -2.026 -1.747; O -3.186 -2.962 -0.547; H -3.928 -3.188 0.033; H -2.409 -3.455 -0.175; O 0.092 2.871 2.860; H -0.196 2.598 1.944; H -0.231 2.121 3.409; O 4.132 -0.718 0.276; H 3.350 -0.122 0.080; H 4.049 -0.862 1.237; O 3.172 -0.472 2.973; H 3.273 -0.595 3.929; H 3.050 0.504 2.833; O 2.858 -2.575 -1.373; H 1.920 -2.394 -1.098; H 3.390 -2.010 -0.767; O 2.681 2.063 2.138; H 1.822 2.394 2.489; H 2.429 1.644 1.268; O 2.004 -0.769 -3.463; H 1.275 -0.333 -2.968; H 2.392 -1.391 -2.811; O -0.766 0.456 3.990; H -0.237 0.031 3.268; H -1.687 0.291 3.684; O -3.173 -0.175 2.720; H -3.501 -1.051 2.973; H -2.754 -0.305 1.821; O -3.558 1.716 -0.195; H -3.072 0.857 -0.046; H -4.070 1.850 0.615; O -0.860 -4.027 0.408; H -0.867 -3.726 1.346; H -0.379 -3.288 -0.060; O -0.749 -2.849 2.926; H -1.616 -2.505 3.188; H -0.271 -2.057 2.549"}], "notes_on_the_results": {"doubts": ["[Hf(OH)₆]²⁻: In a cluster with outer waters: It has an imaginary wavenumber of 114i cm⁻¹, which was counted as real, so it may not be a minimum."]}, "run_times": ["a search by a learned potential (OrbMol-v2, with a cheap continuum), with single points by B3LYP-D4 in C-PCM water in PySCF, 3 runs (3 to 15 atoms): 18 to 154 s each on 8 vCPUs (AMD EPYC).", "relaxation of the likeliest forms by B3LYP-D4 in C-PCM water, in PySCF, 3 runs (13 to 16 atoms): 139 to 175 s each on 8 vCPUs (AMD EPYC).", "a search by a learned potential (OrbMol-v2, with a cheap continuum), with single points and forces by B3LYP-D4 in C-PCM water in PySCF, 2 runs (19 to 31 atoms): 246 to 1,104 s each on 8 vCPUs (AMD EPYC).", "a search by a learned potential (OrbMol-v2, with a cheap continuum and a closed-shell stand-in for the centre), with single points by B3LYP-D4 in C-PCM water in PySCF (13 atoms): 66 s on 8 vCPUs (Intel Xeon).", "a search by a learned potential (OrbMol-v2, with a cheap continuum and a closed-shell stand-in for the centre), with single points and forces by B3LYP-D4 in C-PCM water in PySCF, 2 runs (19 to 31 atoms): 197 to 997 s each on 8 vCPUs (AMD EPYC).", "relaxation of the likeliest forms by B3LYP-D4 in C-PCM water, in PySCF, 2 runs (3 to 15 atoms): 17 to 198 s each on 4 vCPUs (AMD EPYC, Intel Xeon).", "vibrations by B3LYP-D4 in C-PCM water, in PySCF (3 atoms): 5 s on 4 vCPUs (AMD EPYC).", "def2-TZVPD single points in PySCF, in four functionals in SMD water, and in ωB97M-V also in C-PCM and a vacuum, 5 runs (3 to 15 atoms): 11 to 269 s each on 4 vCPUs (AMD EPYC, Intel Xeon).", "vibrations by B3LYP-D4 in C-PCM water, in PySCF, 3 runs (13 to 25 atoms): 157 to 1,161 s each on 16 vCPUs (AMD EPYC, Intel Xeon).", "a search for forms with more bound waters by a learned potential (OrbMol-v2, with a cheap continuum), with single points by B3LYP-D4 in C-PCM water in PySCF, 2 runs (19 to 31 atoms): 61 to 204 s each on 8 vCPUs (AMD EPYC, Intel Xeon).", "a search of outer waters by a learned potential (OrbMol-v2, with a cheap continuum), 7 runs (49 to 61 atoms): 453 to 1,288 s each on 32 vCPUs (AMD EPYC, Intel Xeon).", "relaxation with outer waters by B3LYP-D4 in C-PCM water, in PySCF, 9 runs (49 to 51 atoms): 537 to 993 s each on 16 vCPUs (AMD EPYC).", "a search of outer waters by a learned potential (OrbMol-v2, with a cheap continuum), with a closed-shell stand-in for the centre, 4 runs (49 to 61 atoms): 694 to 1,468 s each on 32 vCPUs (AMD EPYC, Intel Xeon).", "vibrations with outer waters by B3LYP-D4 in C-PCM water, in PySCF, 15 runs (49 to 61 atoms): 1,106 to 6,279 s each on 32 vCPUs (AMD EPYC, Intel Xeon).", "def2-TZVPD single points in PySCF, in three functionals in SMD water, 6 runs (49 to 51 atoms): 899 to 1,669 s each on 16 vCPUs (AMD EPYC, Intel Xeon).", "relaxation of the likeliest forms by B3LYP-D4 in C-PCM water, in PySCF, 2 runs (28 atoms): 1,166 to 1,395 s each on 16 vCPUs (AMD EPYC, Intel Xeon).", "def2-TZVPD single points in PySCF, in four functionals in SMD water, and in ωB97M-V also in C-PCM and a vacuum, 4 runs (25 atoms): 758 to 1,065 s each on 8 vCPUs (AMD EPYC, Intel Xeon).", "relaxation with outer waters by B3LYP-D4 in C-PCM water, in PySCF, 2 runs (61 atoms): 874 to 1,562 s each on 32 vCPUs (AMD EPYC).", "def2-TZVPD single points in PySCF, in three functionals in SMD water (61 atoms): 1,964 s on 32 vCPUs (AMD EPYC)."]}